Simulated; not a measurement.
{"formula": "CuCoF7", "space_group": "Imma", "property": "magnetic ground state among collinear orders", "method": {"name": "r²SCAN+U (U = 2.3 eV on Co)", "program": "dft", "known_error": "On oxides and halides with a U in our tests, it told rightly whether a magnet has a net moment or is an antiferromagnet in 158 of 184, missed measured ordered moments by 0.3 μB on average, and gave an order to 10 of 11 that really have none. Its competing phases and elements may have used one too. Put on one zero, their energies agreed within 0.13 meV per atom in nine of ten, but about one magnetic run in fifty ended in another state."}, "notes": ["The moments are spins alone, and a site's is that within a sphere whose radius is about 0.4 of its atom's shortest bond.", "A label such as F2 counts that element's sites, in the structure's order."], "caution": "Some of these results are doubtful; see the notes after them.", "values": {"magnetic_order": "antiferromagnetic", "kind_of_order_is_decided_in_this_method": true, "net_moment_μB_per_formula_unit": 0.0, "site_moments_μB": {"Cu": [1.15, -1.15], "Co": [2.28, -2.28], "F2": [0.14, -0.14], "F3": [0.13, -0.13, 0.07, -0.07]}, "list_of_orders": [{"order": "the ground state's order (spins opposed in half of the Co–Cu pairs at 3.53 Å, all of the Cu–Cu pairs at 3.54 Å, all of the Co–Co pairs at 4.69 Å and all at 5.26 Å)", "energy_meV_per_magnetic_atom": -55}, {"order": "spins opposed in half of the Co–Cu pairs at 3.53 Å, all of the Cu–Cu pairs at 3.54 Å, none of the Co–Co pairs at 4.69 Å and none at 5.26 Å", "energy_meV_per_magnetic_atom": -55}, {"order": "spins opposed in half of the Co–Cu pairs at 3.53 Å, all of the Cu–Cu pairs at 3.54 Å, all of the Co–Co pairs at 4.69 Å and none at 5.26 Å", "energy_meV_per_magnetic_atom": -52}, {"order": "Co opposed to Cu (spins opposed in all of the Co–Cu pairs at 3.53 Å, none of the Cu–Cu pairs at 3.54 Å, none of the Co–Co pairs at 4.69 Å and none at 5.26 Å)", "energy_meV_per_magnetic_atom": -45}, {"order": "parallel spins", "energy_meV_per_magnetic_atom": 0}]}, "structure": {"cell": {"a": 7.092, "b": 10.502, "c": 6.212}, "sites": [["Cu", "4c", 0.25, 0.25, 0.25], ["Co", "4a", 0, 0, 0], ["F", "4e", 0, 0.25, 0.3501], ["F", "8h", 0, 0.0356, 0.7363], ["F", "16j", 0.1943, 0.1245, 0.0434]], "relaxed_in": "r²SCAN+U (U = 2.3 eV on Co)", "starting_structure": "a guess, made by putting other elements into another crystal's structure, and relaxing or resizing it with learned potentials"}, "ground_state": {"method": "r²SCAN+U", "program": "dft", "energy_above_hull_meV_per_atom": 21}, "notes_on_the_results": {"notes": ["By their coarse meshes of k-points, the list's energies can be several meV off.", "Spins are opposed in half of the Co–Cu pairs at 3.53 Å and in all of the Cu–Cu pairs at 3.55 Å. The spins form alternating (110) layers, 2.9 Å apart. The pairs that F bridges at over 140° are Cu–F–Cu at 3.55 Å (141°), all opposed.", "This is the lowest state found from 14 collinear starts. The list's distances and energies, per Cu or Co atom, are from rougher runs with fewer k-points, on the structure relaxed from parallel spins. With the two compared states relaxed and with the full k-points, this state lies 63 meV per Cu or Co atom below parallel spins. The list leaves out further states, from −51 up.", "In its magnetic order, a distortion strains the crystal by up to 0.7% and shifts atoms by up to 0.02 Å, which is averaged out in the structure that is given.", "The electrons with a U may settle in several states, and this is the lowest that a search found in this cell.", "The crystal has moments on Cu, which has no U, and in our tests on such compounds the gap in r²SCAN+U was typically a third of HSE06's."]}}